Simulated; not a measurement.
{"formula": "TlNiP3O9", "space_group": "R3", "property": "relaxed structure and formation energy", "method": {"name": "r²SCAN+U (U = 2.4 eV on Ni)", "program": "our DFT code", "known_error": "On oxides and halides with a U in our tests, it missed measured formation enthalpies by 0.03 eV per atom and volumes by 1% on average. Its competing phases and elements may have used any of our builds. Put on one zero, their energies agreed within 0.13 meV per atom in nine of ten, but about one magnetic run in fifty ended in another state."}, "notes": ["The values with spin–orbit coupling rest on a further run, with no atom moved and the spins started along c. All the others leave it out. In our tests on six compounds, our DFT code and VASP differed by 0.01 eV per atom on average in the coupling's effect on the formation energy.", "The hull is built from a list of measured and predicted phases of these elements, in the same method. Most of those were relaxed by a learned potential and then loosely by DFT, which in a few left the potential's cell as it was.", "The energies of the metals with a U, and of O₂, F₂ and Cl₂, each have a shift that is fitted to measured formation enthalpies.", "A label such as O1 counts that element's sites, in the structure's order.", "The formation energy is relative to hcp Tl, Ni's fitted energy, black P (measured enthalpies usually start from red P or else from white P, which lies higher) and O₂'s fitted energy.", "Our list of phases has no other structure of this formula, so none was compared.", "In our tests on oxides of divalent Mn or Ni, the gap in r²SCAN with a U was mostly too narrow, by up to 1.8 eV.", "r²SCAN+U can choose the wrong magnetic order, or give one to a crystal that really has none."], "caution": "Some of these results are doubtful; see the notes after them.", "structure": {"cell": {"a": 10.182, "c": 7.149}, "sites": [["Tl", "3a", 0, 0, 0], ["Ni", "3a", 0, 0, 0.4908], ["P", "9b", 0.1016, 0.7603, 0.3477], ["O", "9b", 0.0434, 0.6891, 0.5516], ["O", "9b", 0.081, 0.8937, 0.3195], ["O", "9b", 0.1898, 0.0791, 0.6564]], "relaxed_in": "r²SCAN+U (U = 2.4 eV on Ni)", "before_relaxation": {"source": "a calculated one from the Open Quantum Materials Database", "space_group": "R3", "cell": {"a": 9.983, "c": 6.947}, "sites": [["Tl", "3a", 0, 0, 0], ["Ni", "3a", 0, 0, 0.4912], ["P", "9b", 0.1079, 0.7638, 0.3584], ["O", "9b", 0.0568, 0.7052, 0.5762], ["O", "9b", 0.0792, 0.8937, 0.3144], ["O", "9b", 0.1886, 0.066, 0.6622]]}}, "values": {"formation_energy_eV_per_atom": -2.176, "energy_above_hull_meV_per_atom": 0, "band_gap_eV": 4.9, "gap_is_direct": false, "least_direct_gap_eV": 4.99, "density_g_per_cm3": 3.88, "volume_Å3_per_atom": 15.28, "magnetic_order": "ferromagnetic", "kind_of_order_is_decided_in_this_method": false, "net_moment_μB_per_formula_unit": 2.0, "formation_energy_with_spin_orbit_eV_per_atom": -2.162, "band_gap_with_spin_orbit_eV": 4.86, "dimensions_of_bonding": 3, "is_polar": true, "nearest_neighbours_Å": {"P–O": 1.49, "Ni–O": 2.06, "Tl–O": 2.82}, "neighbours": {"Tl": "9 O (3 at 2.82, 3 at 2.98 and 3 at 3.18 Å)", "Ni": "6 O at 2.06 Å [NiO₆ octahedron]", "P": "4 O (2 at 1.49, 1 at 1.60 and 1 at 1.62 Å)", "O1": "2 P at 1.60 and 1.62 Å (132° apart) and 1 Tl at 3.18 Å", "O2": "1 P at 1.49 Å, 1 Ni at 2.06 Å (P–O–Ni 132°) and 1 Tl at 2.82 Å", "O3": "1 P at 1.49 Å, 1 Ni at 2.06 Å (P–O–Ni 133°) and 1 Tl at 2.98 Å"}, "shortest_distances_of_other_pairs_Å": {"Tl–Ni": 3.51}, "lowest_mixture_of_other_formulas": [{"formula": "NiP2O6", "space_group": "C2/c", "share_of_atoms": 0.643, "formation_energy_eV_per_atom": -2.218, "structure_is_from": "our own calculations"}, {"formula": "TlPO3", "space_group": "P-42_1c", "share_of_atoms": 0.357, "formation_energy_eV_per_atom": -2.075, "structure_is_from": "the Materials Project"}], "energy_above_that_mixture_meV_per_atom": -9}, "notes_on_the_results": {"notes": ["DFT reaches this structure both by itself and after a learned potential has taken the relaxation's first steps. No distortion of lower symmetry was looked for, except any that an order of spins or orbitals brings, so the crystal may be unstable against one.", "Another state ties with parallel spins, which are shown by convention.", "The lowest orders that were compared lie within 1 meV per magnetic atom of each other, so in this method the crystal would order only below about 10 K, if at all, unless other pairs of spins couple more strongly.", "Through its 9 O, Tl shares faces with 2 Ni, edges with 3 P, and corners with 6 P. Through its 6 O, Ni shares faces with 2 Tl, and corners with 6 P. Through its 4 O, P shares an edge with 1 Tl, and corners with 2 Tl, 2 Ni and 2 P (P–O–P 132°).", "The relaxed crystal is itself among the listed phases, one from OQMD.", "The magnetic order is undecided, since the lowest states are too close to rank with confidence.", "Occupations of the d shells' natural orbitals, out of 1 for each spin, with U = 2.4 eV on Ni: Ni, majority 1.00 × 3, 0.99 × 2 and minority 1.00 × 3, 0.11 × 2.", "The band gap is indirect, from a point near k = (0, 1, 0.03) to the zone-boundary point k = (0.5, 0, 0.5). Both edges of the gap belong to the minority spin. The least direct gap within one spin lies at the zone-boundary point k = (0.5, 0.5, 0). Here k is in the reciprocal axes of the conventional cell."]}, "run_times": {"relaxation_and_ground_state": ["The learned potential PET-OMat, first guess at the structure, which DFT may not use (14 atoms): 8 s on 4 vCPUs (Intel Xeon).", "Our DFT code, r²SCAN+U single point, 2 runs (14 atoms, 54 k-points, spin-polarised): 10 to 24 s each on 4 vCPUs (Intel Xeon).", "Our DFT code, r²SCAN+U relaxation, 3 runs (14 atoms, spin-polarised): from 23 s (28 k-points, 6 steps) to 77 s (54 k-points, 8 steps) on 4 vCPUs, summing to 2.1 min.", "Our DFT code, r²SCAN+U single point, 4 runs (light settings): from 8 s (14 atoms, 54 k-points) to 17 s (28 atoms, 3×3×3 k-mesh, spin-polarised) on 4 vCPUs (Intel Xeon), summing to 51 s.", "Our DFT code, r²SCAN+U single point, 2 runs (28 atoms, 32 k-points, spin-polarised, light settings): 11 to 21 s each on 16 vCPUs.", "Our DFT code, r²SCAN+U relaxation (28 atoms, 108 k-points, spin-polarised, 2 steps): 33 s on 16 vCPUs (AMD EPYC).", "Our DFT code, r²SCAN+U single point with band energies, 2 runs (14 atoms, 6×6×6 k-mesh, spin-polarised): 38 s (bands at 45 k-points) and 1.8 min (bands at 29 k-points) on 4 vCPUs.", "Our DFT code, r²SCAN+U single point with band energies (14 atoms, 3×3×3 k-mesh, bands at 15 k-points, spin-polarised): 10 s on 4 vCPUs (AMD EPYC).", "Our DFT code, r²SCAN+U+SOC single point with band energies (14 atoms, 3×3×3 k-mesh, bands at 15 k-points): 76 s on 4 vCPUs (AMD EPYC).", "Together these used 48 vCPU-minutes."]}}